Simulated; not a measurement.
{"formula": "Ag2Ga2TeSe3", "space_group": "C2", "property": "band gap under pressure", "method": {"name": "r²SCAN+rVV10, from cells of slightly less and more volume with the shape and atoms relaxed, at 0 K", "program": "dft", "known_error": "In our tests of r²SCAN on nine mostly stiff crystals without moments, the gap's dE/d ln V was on average 1.0 eV from the measured one and its dE/dP 7 meV per GPa, though a soft crystal's error per GPa can be many times that."}, "notes": ["The slopes leave out spin–orbit coupling, which can change them.", "The remaining notes are on the crystal's structure and ground state.", "r²SCAN+rVV10 puts Cu's and Ag's filled d levels too high, so such a compound's gap is typically 0.6 to 1.1 eV too narrow, and can close."], "values": {"gap_slope_with_pressure_meV_per_GPa": 53.7, "gap_slope_with_log_volume_eV": -3.05, "least_direct_gap_slope_with_log_volume_eV": -3.05, "hydrostatic_bulk_modulus_GPa": 56.7}, "structure": {"cell": {"a": 12.649, "b": 6.008, "c": 6.144, "beta": 117.79}, "sites": [["Ag", "4c", 0.1342, 0, 0.8717], ["Ga", "4c", 0.1276, 0.4778, 0.3861], ["Te", "2a", 0, 0.7183, 0], ["Se", "2b", 0, 0.2603, 0.5], ["Se", "4c", 0.2498, 0.2314, 0.2845]], "relaxed_in": "r²SCAN+rVV10", "starting_structure": "a calculated one from the Materials Project"}, "ground_state": {"method": "r²SCAN+rVV10", "program": "dft", "energy_above_hull_meV_per_atom": 11, "band_gap_eV": 0.81, "band_gap_with_spin_orbit_eV": 0.75, "magnetic_order": "none"}, "notes_on_the_results": {"notes": ["With 2% less and more volume (steps of 0.02 in ln V), and the shape and atoms relaxed, the pressure changes by +1.18 and −1.08 GPa, which is a bulk modulus of 56.7 GPa. Each 1% of volume changes a by 0.42%, b by 0.34% and c by 0.22%, and the angles too.", "The r²SCAN+rVV10 gap changes by +62 meV when squeezed and by −60 meV when stretched, so dE/d ln V is −3.05 eV and dE/dP is 53.7 meV per GPa.", "The gap stays direct, so the least direct gap has nearly the same slope."]}, "run_times": {"this_property": ["r²SCAN+rVV10 relaxation in a fixed cell, 9 runs (8 atoms, 200 k-points): from 19 s (1 step) to 82 s (6 steps) on 16 vCPUs (AMD EPYC), summing to 8.1 min.", "r²SCAN+rVV10 single point with band energies, 2 runs (8 atoms, 120 k-points, bands at 48 k-points): 34 to 35 s each on 4 vCPUs (AMD EPYC).", "r²SCAN+rVV10 single point with band energies (8 atoms, 120 k-points, bands at 48 k-points): 12 s on 16 vCPUs (AMD EPYC).", "Together these used 2.3 vCPU-hours."]}}